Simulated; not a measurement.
{"formula": "CaScPu2O8", "space_group": "Pmmn", "property": "magnetic ground state among collinear orders", "method": {"name": "r²SCAN", "program": "dft", "known_error": "On compounds of Ce, Yb and the actinides in our tests, it told rightly whether a magnet has a net moment or is an antiferromagnet in 29 of 41, and gave moments to 30 of 43 that have no magnetic order."}, "notes": ["The moments are spins alone, and a site's is that within a sphere whose radius is about 0.4 of its atom's shortest bond.", "A label such as Pu1 counts that element's sites, in the structure's order.", "The values with spin–orbit coupling rest on a further run, with no atom moved and the spins started along c. All the others leave it out. A small change in an actinide's spin doesn't show that the coupling matters little.", "A partly filled 5f shell has several states in r²SCAN, and a calculation can end in one that is up to 0.1 eV per atom above the lowest, with another gap and another ranking of the magnetic orders. An order of the 5f electrons can distort a crystal far more here than it really does: in our tests it strained a cubic one by 3.5%.", "The moments on plutonium are the spins alone, without the orbital moment, which opposes the spin and is usually as large or larger. The real moments on plutonium, and their order, may be quite different, or they may vanish.", "r²SCAN puts the filled 5f levels of plutonium too high and the empty ones too low, so the real gap may be much wider than r²SCAN's, as it was by 1.5 to 2 eV in our tests of three dioxides.", "With spin–orbit coupling a gap in r²SCAN is usually too narrow, so it needn't be nearer the real one than the gap without."], "caution": "Some of these results are doubtful; see the notes after them.", "values": {"magnetic_order": "ferromagnetic", "kind_of_order_is_decided_in_this_method": false, "net_moment_μB_per_formula_unit": 5.0, "magnetisation_T": 0.35, "site_moments_μB": {"Pu1": 2.58, "Pu2": 2.15, "O2": -0.12, "O1": -0.11, "O4": -0.03, "O3": -0.15}, "with_spin_orbit": {"sizes_of_spin_moments_μB": {"Pu": {"from": 2.0, "to": 2.4}, "O": {"from": 0.04, "to": 0.13}}, "net_spin_moment_μB_per_formula_unit": 4.73}, "without_it_on_the_same_k_points": {"sizes_of_spin_moments_μB": {"Pu": {"from": 2.15, "to": 2.58}, "O": {"from": 0.03, "to": 0.15}}, "net_spin_moment_μB_per_formula_unit": 5.0}, "list_of_orders_from_another_structure_or_filling": [{"order": "spins opposed in none of the Pu–Pu pairs at 3.45 Å, half at 4.85 Å and half at 6.99 Å", "energy_meV_per_magnetic_atom": -1.5}, {"order": "spins opposed in none of the Pu–Pu pairs at 3.45 Å, half at 4.85 Å and none at 6.99 Å", "energy_meV_per_magnetic_atom": -1.4}, {"order": "parallel spins", "energy_meV_per_magnetic_atom": 0}, {"order": "spins opposed in none of the Pu–Pu pairs at 3.45 Å, all at 4.85 Å and none at 6.99 Å", "energy_meV_per_magnetic_atom": 2.0}, {"order": "spins opposed in all of the Pu–Pu pairs at 3.45 Å, half at 4.85 Å and all at 6.99 Å", "energy_meV_per_magnetic_atom": 21}]}, "structure": {"origin_choice": 2, "cell": {"a": 6.826, "b": 7.02, "c": 6.946}, "sites": [["Ca", "2a", 0.25, 0.25, 0.0045], ["Sc", "2a", 0.25, 0.25, 0.4881], ["Pu", "2b", 0.25, 0.75, 0.2532], ["Pu", "2b", 0.25, 0.75, 0.7467], ["O", "4e", 0.25, 0.5561, 0.5209], ["O", "4e", 0.25, 0.5711, 0.9773], ["O", "4f", 0.0291, 0.25, 0.7367], ["O", "4f", 0.0561, 0.25, 0.2722]], "relaxed_in": "r²SCAN", "starting_structure": "a calculated one from the Alexandria database"}, "ground_state": {"method": "r²SCAN", "program": "dft", "energy_above_hull_meV_per_atom": 75}, "notes_on_the_results": {"notes": ["By their coarse meshes of k-points, the list's energies can be several meV off.", "The runs in the list of orders had another structure, spin state or filling of the orbitals than the ground state, so their energies don't measure the coupling of its spins.", "The crystal's relaxation began in space group Cmmm with 12 atoms in the primitive cell, and didn't keep that symmetry.", "The magnetic order is undecided, since an order that lay near or below parallel spins in rougher runs has no final run on this structure. The values are for the lowest that has one.", "This is the lowest state found from 15 collinear starts. The list's distances and energies, per Pu, are from rougher runs with fewer k-points, on the structure to which parallel spins first relaxed. With the two compared states relaxed and with the full k-points, the best other state (spins opposed in all of the pairs at 3.45 Å, all at 4.85 Å and none at 6.99 Å) lies 45 meV per Pu higher. The list leaves out further states, from +23 up. In the list, the states at −1.5, −1.4, 0 and +2.0 are metals.", "Parallel spins gain 62 meV per Pu by a distortion that changes the crystal's symmetry, to which an opposed order led. Much of that gain may come from another filling of the f orbitals, and not from the atoms' moves.", "Another order, which lay 1.5 meV per Pu below parallel spins in the rougher runs, has no final run on this state's structure. So their lead may be smaller.", "A run with spin–orbit coupling can settle in several states, so it was started both afresh and from the saved density of a run without the coupling. The two ended under 1 meV per Pu atom apart, which is too close to rank. The values with the coupling are those of the fresh start, and the start from the density had a gap of 0.71 eV. A further start, from very small moments on Pu, ended no lower. These starts can't rule out a still lower state. Each run that read the density was on the DFT code, and its time includes a repeat of the run that saved it."]}}